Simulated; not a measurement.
{"formula": "Ba2YbSbO6", "space_group": "Fm-3m", "property": "lattice thermal conductivity", "of": {"temperature_K": 600}, "method": {"name": "the phonons' Boltzmann equation with three-phonon, four-phonon and isotope scattering but none by spins, and wave-like tunnelling between branches, on forces from r²SCAN", "program": "The DFT code, phono3py 4.13 and FourPhonon 1.3, with our own scripts for the force constants", "known_error": "In our test of r²SCAN near 300 K on 7 crystals with such strongly damped phonons, it was typically a factor of 1.4 from the measured value, and mostly too low. None of those was a metal or a magnet, or held hydrogen."}, "notes": ["The conductivity is a mean over directions, for the perfect lattice as it is at 0 K, whether or not that survives to this temperature.", "The force constants were fitted to the forces in 52 randomly displaced supercells, with Born charges found by perturbation theory with PBEsol+U, on the crystal as relaxed in that, with a U of 5.4 eV on Yb.", "The forces are those of the ferromagnetic state that was calculated, at 0 K. Heat that the spins carry is left out, and so is their scattering of phonons. That scattering would lower the lattice's part, above all where the spins are disordered. In our test at 300 K, MnF₂, MnO and MnTe, and NiO and Fe₂O₃ with a U, came out at 0.7 to 1.4 times their measured conductivities, but Cr₂O₃ at 3.4 times.", "The strongest bonds set the cubic forces' share, which says little of a loosely held atom.", "The carriers' medians are weighted by the heat that each mode carries, and that of the free path needn't be the product of the other two. These medians follow whichever modes still carry the heat, so more scattering can raise them.", "Branches are counted from the lowest at each wavevector.", "The phonons' mesh has 729 wavevectors, and a listed mode's share of the heat is that of all its equivalent wavevectors together. The modes nearest Γ also stand for the longer waves that the mesh misses, so their shares, and those of the lowest frequencies, depend on the mesh. The four-phonon rates are sampled at random, so the lifetime and share of a mode that is scattered mostly that way can be far off.", "Tunnelling between branches is in the conductivity, and is left out of the shares of the heat and of the medians.", "The heat capacity and the diffusivity too are the vibrations' alone.", "Wavevectors q are in the reciprocal axes of the conventional cell.", "The values leave out spin–orbit coupling.", "The remaining notes are on the crystal's structure and ground state.", "r²SCAN binds trivalent Yb too weakly, by about 0.6 eV for each Yb atom beyond its usual error, and divalent YbCl₂ by 0.4, in our tests against measurement. It also puts Yb's filled 4f levels too high, which narrows the gap of a compound of divalent Yb or closes it.", "Beside the open 4f shell of trivalent Ce, Eu or Yb, the gap in r²SCAN usually opens at the 4f levels, and was 4 to 8 times too narrow in our tests on five oxides.", "With spin–orbit coupling a gap in r²SCAN is usually too narrow, so it needn't be nearer the real one than the gap without.", "r²SCAN can choose the wrong magnetic order, or give one to a crystal that really has none."], "caution": "Some of these results are doubtful; see the notes after them.", "structure": {"cell": {"a": 8.38}, "sites": [["Ba", "8c", 0.25, 0.25, 0.25], ["Yb", "4a", 0, 0, 0], ["Sb", "4b", 0.5, 0.5, 0.5], ["O", "24e", 0.2622, 0, 0]], "relaxed_in": "r²SCAN", "starting_structure": "a measured one from the Crystallography Open Database"}, "values": {"conductivity_W_per_m_K": 2.7, "isotopically_pure_conductivity_W_per_m_K": 2.7, "conductivity_in_100_nm_grains_W_per_m_K": 2.3, "frequency_below_which_heat_is_carried_in_100_nm_grains_cm-1": {"50%": 81, "90%": 205}, "percent_of_heat_by_the_lowest_three_branches_in_100_nm_grains": 52, "lattice_thermal_diffusivity_mm2_per_s": 1.0, "isochoric_heat_capacity_MJ_per_m3_K": 2.66, "heat_carriers": {"median_free_path_nm": 8.6, "median_speed_km_per_s": 2.9, "median_lifetime_ps": 3.6, "percent_of_heat_capacity_that_carries_half_the_heat": 1.1}, "frequency_below_which_heat_is_carried_cm-1": {"50%": 73, "90%": 181}, "percent_of_heat_by_frequency_cm-1": {"0 to 50": 33, "50 to 100": 29, "100 to 150": 23, "150 to 200": 7, "200 to 250": 3, "250 to 300": 2, "over 300": 5}, "percent_of_heat_by_branch": {"1": 17, "2": 17, "3": 26, "4": 1, "5": 1, "6": 1, "7 to 30": 37}, "modes_that_carry_the_most_heat": [{"branch": 3, "at": "q = (1/9, 1/9, 1/9)", "equivalent_wavevectors": 8, "frequency_cm-1": 44, "speed_km_per_s": 5.5, "lifetime_ps": 14, "percent_of_heat": 10.1}, {"branch": 3, "at": "q = (2/9, 0, 0)", "equivalent_wavevectors": 6, "frequency_cm-1": 53, "speed_km_per_s": 5.6, "lifetime_ps": 11, "percent_of_heat": 5.8}, {"branch": 3, "at": "q = (1/3, 1/9, 1/9)", "equivalent_wavevectors": 24, "frequency_cm-1": 81, "speed_km_per_s": 4.5, "lifetime_ps": 4.7, "percent_of_heat": 5.0}, {"branch": 2, "at": "q = (1/9, 1/9, 1/9)", "equivalent_wavevectors": 8, "frequency_cm-1": 26, "speed_km_per_s": 3.3, "lifetime_ps": 14, "percent_of_heat": 3.8}, {"branch": 1, "at": "q = (1/9, 1/9, 1/9)", "equivalent_wavevectors": 8, "frequency_cm-1": 26, "speed_km_per_s": 3.3, "lifetime_ps": 14, "percent_of_heat": 3.8}, {"branch": 3, "at": "q = (2/9, 2/9, 0)", "equivalent_wavevectors": 12, "frequency_cm-1": 70, "speed_km_per_s": 5.0, "lifetime_ps": 5.1, "percent_of_heat": 3.5}, {"branch": 2, "at": "q = (1/3, 1/9, 1/9)", "equivalent_wavevectors": 24, "frequency_cm-1": 47, "speed_km_per_s": 2.8, "lifetime_ps": 6.7, "percent_of_heat": 2.7}, {"branch": 1, "at": "q = (1/3, 1/9, 1/9)", "equivalent_wavevectors": 24, "frequency_cm-1": 46, "speed_km_per_s": 2.8, "lifetime_ps": 6.1, "percent_of_heat": 2.5}], "heat_capacity_weighted_anharmonic_linewidth_percent_of_frequency": 4.8, "that_linewidth_without_four_phonon_scattering_percent": 3.2, "cubic_forces_at_classical_thermal_displacements_percent_of_harmonic": 20, "four_phonon_percent_of_heat_carrying_phonons_scattering": 24, "tunnelling_percent_of_conductivity": 15}, "ground_state": {"method": "r²SCAN", "program": "dft", "energy_above_hull_meV_per_atom": 0, "magnetic_order": "ferromagnetic", "kind_of_order_is_decided_in_this_method": false}, "notes_on_the_results": {"notes": ["The conductivity would be 40% higher without four-phonon scattering, and 1% lower in the relaxation-time approximation.", "Our own correction for the longest sound waves, which phono3py's mesh samples poorly, gives 12% of the conductivity.", "The grains' walls are taken to scatter every phonon. The conductivity in grains includes 0.39 W/(m K) of tunnelling, which was calculated again with the walls' scattering added to the modes' widths.", "Tunnelling isn't calculated again for the mean values without four-phonon scattering and with one isotope of each element, but is held at 0.39 W/(m K).", "By the fitted force constants, the lowest optical mode at Γ is 62 cm⁻¹, with 100% of its kinetic energy on O; and the lowest mode of the waves that double the cell, at L, is 82 cm⁻¹, moving the atoms mostly across the wavevector, with 79% of its kinetic energy on Ba and 19% on Yb. A mode can be low because its atoms are heavy, so these shares needn't show which atom is held most loosely.", "At 600 K its phonons are strongly damped. Heat then also shifts their frequencies, which is left out, and can change the value by a third or more.", "In its harmonic spectrum, by frozen waves, a mode at Γ or on the zone's boundary is too soft, beside the calculation's noise, to be sure of its frequency or that it's real. Harmonic force constants are symmetric, but those from this crystal's frozen waves depart from that by up to 1.9 eV/Å², where under 0.01 is usual. So the waves' forces are unsound, perhaps because the electrons didn't keep one state as the atoms moved, and they don't show whether the crystal would distort. The same may have spoilt the numbers here.", "The remaining notes are on the crystal's structure and ground state.", "The magnetic order is undecided, since the lowest states are too close to rank with confidence."]}, "run_times": {"this_property": ["Drawing of randomly displaced supercells: 1 s on 4 vCPUs (AMD EPYC).", "r²SCAN single point, 56 runs (spin-polarised): from 18 s (30 atoms, 12 k-points) to 81 s (50 atoms, 16 k-points) on 16 vCPUs (AMD EPYC), summing to 33 min.", "PBEsol+U single point, 8 runs (10 atoms, spin-polarised): from 7 s (50 k-points, light settings) to 90 s (4×4×4 k-mesh) on 4 vCPUs (AMD EPYC), summing to 4.4 min.", "PBEsol+U search for the lowest filling of the orbitals, 2 runs (10 atoms, 16 k-points, spin-polarised, light settings): 6 to 75 s each on 4 vCPUs (AMD EPYC).", "PBEsol+U relaxation (10 atoms, 4×4×4 k-mesh, spin-polarised, 8 steps): 1.9 min on 4 vCPUs (AMD EPYC).", "PBEsol+U relaxation (10 atoms, 7×7×7 k-mesh, spin-polarised, 2 steps): 37 s on 16 vCPUs (AMD EPYC).", "PBEsol+U single point with band energies, 3 runs (10 atoms, 7×7×7 k-mesh, spin-polarised): from 30 s (bands at 11 k-points) to 38 s (bands at 61 k-points) on 4 vCPUs (AMD EPYC), summing to 1.7 min.", "PBEsol+U DFPT permittivity and Born charges with their ground state (10 atoms, 5×5×5 k-mesh, 6×6×6 k-mesh for the field's response in a reduced basis, 10×10×10 k-mesh for the sum of the electric susceptibility, spin-polarised): 70 s on 16 vCPUs (AMD EPYC).", "phono3py and FourPhonon, phonon Boltzmann transport with three-phonon scattering and randomly sampled four-phonon processes, after a fit of force constants to given forces (10 atoms, 729 three-phonon q-points): 39 s on 16 vCPUs (Intel Xeon).", "Together these used 10 vCPU-hours."]}}